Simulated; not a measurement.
{"formula": "Ca2NiAl3", "space_group": "R-3m", "property": "optical response and colour of a metal", "method": {"name": "r²SCAN", "program": "dft", "known_error": "In our tests on 21 metals, its reflectance near 633 nm missed the measured one by 4 percentage points in the median, but by 19 to 28 in copper, TiN and AuAl₂, and in an earlier test by 38 in VN."}, "notes": ["The spectrum is that of independent particles, without local fields or spin–orbit coupling. The free electrons' damping isn't calculated, but taken as 0.1 eV. The transitions between bands are smeared by 0.1 eV, and their lifetimes, which would smooth peaks and dips, are left out.", "A reflectance is a flat surface's at normal incidence, and the colour is that of its mirror reflection in daylight. They and ε are means over polarisations. The film is free-standing and has that mean ε, and the sunlight is AM1.5G. The sphere is far smaller than the wavelength, and a value for a range is a mean over photon energy. The dip is the lowest clear local minimum from 390 to 750 nm, and its place is only rough.", "The lowest plasmon is taken as the first energy at which ε₁ rises through zero with an ε₂ under 2, or under 5 if that zero is sharp. The strongest peak of energy loss can lie far higher. Over 8 eV ε₁ often grazes zero, so the plasmon can be many eV wide, and another zero could have counted. Its energy hasn't been tested against measurement."], "structure": {"cell": {"a": 5.518, "c": 13.208}, "sites": [["Ca", "6c", 0, 0, 0.3739], ["Ni", "3a", 0, 0, 0], ["Al", "9d", 0.5, 0, 0.5]], "relaxed_in": "r²SCAN", "starting_structure": "a calculated one from the Alexandria database"}, "values": {"unscreened_plasma_energy_of_free_electrons_eV": 4.75, "least_unscreened_plasma_energy_over_polarisations_eV": 4.52, "polarisation_of_plasmon_and_onset": "none, as they are those of the mean ε", "lowest_plasmon_eV": 13.3, "interband_onset_eV": null, "reflectance_percent": {"450 nm": 58, "550 nm": 61, "633 nm": 58, "650 nm": 59}, "permittivity_at_633_nm": {"ε1": -5.5, "ε2": 17}, "dip_in_reflectance": {"wavelength_nm": 600, "reflectance_percent": 58}, "interband_ε2": {"0.5 eV": 56, "0.75 eV": 33, "1 eV": 38, "1.25 eV": 25, "1.5 eV": 22, "2 eV": 17, "3 eV": 7.3, "5 eV": 6.9}, "plasmonic_quality_−ε1/ε2_at_633_nm": 0.32, "colour_CIELAB": {"L*": 82, "a*": -5, "b*": 3, "C*": 6}, "sunlight_absorbed_by_an_opaque_piece_percent": 36, "daylight_through_a_10_nm_film_percent": 25, "width_of_hyperbolic_range_eV": 0.0, "absorption_of_a_small_sphere_in_water_um2_per_um3": {"400 to 700 nm": 23, "700 to 1350 nm": 5.5}, "mean_interband_ε2_from_800_to_2500_nm": 32}, "ground_state": {"method": "r²SCAN", "program": "dft", "energy_above_hull_meV_per_atom": 85, "magnetic_order": "none"}, "notes_on_the_results": {"notes": ["The free electrons' plasma energy is 4.75 eV (4.9 across c and 4.5 along c). With the transitions between bands, the lowest plasmon lies at 13.30 eV, where the mean ε₁ rises through zero and ε₂, with the free electrons' part, is 0.32.", "The mean ε₂ of the transitions between bands is already over 1 at 0.3 eV, the lowest energy that is looked at, so no onset is given. A clear window, in which it stays under 1 just above the plasmon, is looked for only where the plasmon lies under 5 eV.", "The absorption of a small sphere of it in water has no strong, clear peak between 0.5 and 5 eV, but rises to 75 μm² per μm³ by 5 eV. The sphere's plasmon needs ε₁ near −3.5 and a small ε₂.", "From 3.95 eV to 4.36 eV, ε₁ is negative for one polarisation and positive for another, and that is the widest of several such stretches. But to count as hyperbolic it has to be larger in size than ε₂ in both, and no such range is 0.05 eV wide. Within that stretch it comes nearest at 4.28 eV, where ε is −1.8 + 7.0i across c and 0.43 + 7.9i along c.", "The remaining notes are on the crystal's structure and ground state.", "Another structure of this formula, one from Alexandria in space group P6_3/mmc, lies 49 meV per atom below the crystal."]}, "run_times": {"this_property": ["r²SCAN single point with independent-particle optics (6 atoms, 8×8×8 k-mesh, 77 bands, k·p interpolation between the k-points): 49 s on 4 vCPUs (Intel Xeon)."]}}